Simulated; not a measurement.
{"formula": "NaAgNpCl6", "space_group": "P-31c", "property": "orbital make-up of the electronic states", "method": {"name": "r²SCAN+U (U = 1 eV on Np), with Löwdin's projections of the states", "program": "dft", "known_error": "We haven't tested it with a U on an f shell, and without a U another choice of orbitals often changes a share by 10 to 60% of itself, and typically moves a centre by 0.1 eV, or by 0.3 for an early metal's d and 0.7 for a metal's p."}, "notes": ["The DFT code projects the states on free atoms' orbitals, made orthogonal by Löwdin's method, and our own script averages over energy, so counts and shares are approximate.", "A shell's centre is the mean energy of the middle 80% of its filled states, over all its element's atoms, and its marks are the means around their 10% and 90% points. Its count includes its share of the bonds, so a formally empty shell has one too.", "Energies are from the valence-band top, and states are counted down to −12 eV, or −17 for Np 6d and Cl 3p. A shell may have gaps between its marks, so its centre is a mean and needn't be a level. Weight in a distant band can pull a mark far out, and the centre too.", "The U lowers the filled states of the shell that it acts on and raises the empty ones, so these figures depend on its size.", "In reality the 5f states of Np are much changed by spin–orbit coupling and by correlation, which are left out, so their figures are only a rough guide.", "The shares of the highest filled and the lowest empty state are means over any states that are degenerate with them. Those within 0.3 eV can differ, since a flatter band nearby can outweigh that state.", "The rest of the states lies in shells that aren't named, such as most elements' outer s, or in no orbital, as between the atoms. Most metals' empty p shells aren't projected on, so their neighbours' counts and shares take in part of that weight.", "The d shell of Np is wide enough to take in part of the neighbours' states, so its weight in the filled states can be too high.", "The remaining notes are on the crystal's structure and ground state.", "The ground state's moments on neptunium are the spins alone, without the orbital moments that spin–orbit coupling brings. The real moments on neptunium, and their order, may be quite different, or they may vanish.", "With spin–orbit coupling a gap in r²SCAN+U is usually too narrow, so it needn't be nearer the real one than the gap without.", "r²SCAN+U can choose the wrong magnetic order, or give one to a crystal that really has none."], "caution": "The crystal's structure or ground state is in some doubt; see the notes after the results.", "values": {"filled_shells": {"Ag 4d": {"electrons_per_atom": 9.9, "centre_eV": -1.3, "lower_mark_eV": -2.9, "upper_mark_eV": -0.2}, "Np 6d": {"electrons_per_atom": 2.1, "centre_eV": null, "lower_mark_eV": null, "upper_mark_eV": -1.7}, "Np 5f": {"electrons_per_atom": 3.8, "centre_eV": -1.2, "lower_mark_eV": -2.3, "upper_mark_eV": -0.4}, "Cl 3p": {"electrons_per_atom": 5.4, "centre_eV": -2.15, "lower_mark_eV": -3.4, "upper_mark_eV": -0.9}}, "shares_within_0.3_eV_of_the_valence_band_top_percent": {"Ag 4d": 51, "Cl 3p": 38, "Np 5f": 7, "Np 6d": 1, "the rest": 2}, "shares_within_0.3_eV_of_the_conduction_band_bottom_percent": {"Np 5f": 84, "Cl 3p": 13, "Ag 4d": 1, "the rest": 2}, "shares_of_the_highest_filled_state_percent": {"Ag 4d": 51, "Cl 3p": 44, "Np 5f": 3, "the rest": 2}, "shares_of_the_lowest_empty_state_percent": {"Np 5f": 86, "Cl 3p": 10, "the rest": 4}, "other_spins_edge_below_the_valence_band_top_eV": 0.01, "other_spins_edge_above_the_conduction_band_bottom_eV": 0.73, "top_and_bottom_have_opposite_spins": true}, "structure": {"cell": {"a": 6.837, "c": 11.953}, "sites": [["Na", "2c", "1/3", "2/3", 0.25], ["Ag", "2b", 0, 0, 0], ["Np", "2d", "2/3", "1/3", 0.25], ["Cl", "12i", 0.0183, 0.3494, 0.6257]], "relaxed_in": "r²SCAN+U (U = 1 eV on Np)", "starting_structure": "a calculated one from the Alexandria database"}, "ground_state": {"method": "r²SCAN+U", "program": "dft", "energy_above_hull_meV_per_atom": 5, "magnetic_order": "ferromagnetic", "kind_of_order_is_decided_in_this_method": false}, "notes_on_the_results": {"notes": ["Part of Np 6d lies far down, among the s bands, which pull its lower mark down to −14.4 eV, and can pull its centre too, which comes out at −4.94 eV, so neither is given as a value.", "The remaining notes are on the crystal's structure and ground state.", "The magnetic order is undecided, since the lowest states are too close to rank with confidence.", "The electrons with a U may settle in several states, and this is the lowest that a search found in this cell."]}, "run_times": {"this_property": ["r²SCAN+U single point with density of states (18 atoms, 75 k-points, 500-point k-mesh for the density of states, spin-polarised): 69 s on 16 vCPUs (Intel Xeon)."]}}